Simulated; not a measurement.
{"formula": "Cr3Ga", "space_group": "Pm-3n", "property": "surface energy and work function", "of": {"face": "(1 1 0)", "terminations": ["2 Ga, with 2 Cr at 0.90 Å beneath it as cut", "2 Cr, with Cr at 0.73 Å beneath it as cut"]}, "method": {"name": "r²SCAN on a slab", "program": "dft", "known_error": "In our r²SCAN tests on four faces of Fe and Ni, work functions were 0.25 to 1.0 eV too low, and Fe's mean surface energy matched measurement; other magnets' are untested."}, "notes": ["The slab was started in the crystal's magnetic order, and no other was tried at the face.", "The surface stress is rough: in our test on one face of a metal, it went from 0.8 to 1.9 N/m with the mesh and the thickness.", "The moments are sizes, for each element's outermost atoms, however deep those lie. Each is within a sphere whose radius is about 0.4 of its atom's shortest bond, so a change in that bond at the face changes the value by that alone.", "The cut breaks 35.9 Cr–Ga (2.66 to 2.78 Å) and 29.9 Cr–Cr (2.44 to 3.13 Å) bonds per nm², for the two new faces together.", "The slab's two sides differ, so its energy and stress are their means, and any pair of numbers is in the order of the terminations.", "The slab is bare and stoichiometric. A learned potential (PET-OMat) chose its cut and starting positions, from which r²SCAN relaxed it, with its middle held. A reconstruction may have been missed, and no other thickness was tried.", "The remaining notes are on the crystal's structure and ground state.", "r²SCAN puts the magnetic metals Cr, Fe and Co too low in energy beside many of their compounds, so one that has been made can seem unstable, most of all where that element is among its competing phases.", "r²SCAN can give a metal moments that are too large, or that the real one lacks, and can choose the wrong order.", "r²SCAN's large moments on Cr made several metals' volumes over 5% too large in our tests."], "caution": "The crystal's structure or ground state is in some doubt; see the notes after the results.", "structure": {"cell": {"a": 4.859}, "sites": [["Cr", "6c", 0.25, 0, 0.5], ["Ga", "2a", 0, 0, 0]], "relaxed_in": "r²SCAN", "starting_structure": "a measured one from the Crystallography Open Database", "slab": {"atoms": 24, "thickness_A": 10.3, "surface_cell": {"a": 4.86, "b": 6.88, "gamma": 90.2}}}, "values": {"mean_surface_energy_J_per_m2": 1.89, "work_function_eV": [4.53, 3.91], "mean_tensile_surface_stress_averaged_over_directions_N_per_m": 0.8, "outer_atoms_move_out_from_slab_middle_A": [{"Ga": -0.1}, {"Cr": 0.01}], "moment_within_spheres_of_topmost_atoms_μB": [{"Cr": 3.3}, {"Cr": 3.59}], "their_moment_within_spheres_in_the_crystal_μB": [{"Cr": 2.96}, {"Cr": 2.96}]}, "ground_state": {"method": "r²SCAN", "program": "dft", "energy_above_hull_meV_per_atom": 66, "magnetic_order": "antiferromagnetic"}, "notes_on_the_results": {"notes": ["Another cut of this face gives 1.89 J/m², as the mean of its two sides.", "Another cut of this face gives 1.88 J/m².", "The remaining notes are on the crystal's structure and ground state.", "Its volume ends 14% larger than in the measured structure from which it began, which is beyond the usual error.", "In its magnetic order, a distortion strains the crystal by up to 0.2% and shifts atoms by up to 0.09 Å, which is averaged out in the structure that is given."]}, "run_times": {"this_property": ["The learned potential PET-OMat, first guess at the structure, which DFT may not use (8 atoms): 9 s on 4 vCPUs (AMD EPYC).", "The learned potential PET-OMat, screening and relaxations of candidate slabs, 3 runs (at most 96 atoms): from 60 s (1 face) to 2.3 min (8 faces) on 16 vCPUs, summing to 5.0 min.", "r²SCAN relaxation in a fixed cell, 6 runs (spin-polarised, cell with vacuum): from 2.4 min (24 atoms, 48 k-points, 7 steps) to 9.8 min (64 atoms, 24 k-points, 11 steps) on 16 vCPUs (AMD EPYC), summing to 35 min.", "r²SCAN single point, 11 runs (spin-polarised): from 86 s (16 atoms, 896 k-points) to 6.1 min (64 atoms, 40 k-points, cell with vacuum) on 16 vCPUs (AMD EPYC), summing to 33 min.", "Together these used 20 vCPU-hours.", "These runs were for 6 cuts of its faces together."]}}